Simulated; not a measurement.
{"subject": "A step of wet etching: the Si–O bond of SiF₃–OAs(OH)₂, attacked in water by H₃O⁺ (hydrolysis), with 3 further water molecules", "context": "The cluster is a free molecule that stands for one site of arsenic-doped oxide, with no lattice to hold it. The etchant is met in acid baths. Clusters and etchants are crossed systematically, so this needn't be a workable etch, and one step's rate isn't a film's etch rate.", "cluster_smiles": "O[As](O)[O:2][Si:1](F)(F)F", "etchant_smiles": "[OH3+:3]", "numbered_atoms": "1 is the centre, 2 leaves it, and 3 or an atom like it attacks. Protons on N, O, S and halogens are free to move, so the names are of the starting forms.", "total_charge": 1, "method": {"search": "A learned potential (OrbMol-v2), with a correction for the solvent that we fitted to DFT, searched at random for the complexes, intermediates and saddles, with protons passing directly or by way of the other molecules. It kept only paths on which the named etchant breaks the named bond, though a water may bind the centre too, and which leave the cluster's other bonds whole. So an attack by another of the molecules, on another bond or on a capping group may be faster. Most of that search ran on a quicker network that we taught to copy the potential, which then refined the lowest. All structures are closed shells, so no path by way of radicals, or of the solid's own electrons and holes, was searched.", "structures_and_vibrations": "B3LYP-D4 in PySCF, in a C-PCM continuum of water with SMD's radii (but at least 2 Å for metals), then converged the lowest candidates, followed each saddle downhill to both its ends by relaxations in short steps, and gave the vibrations, by differences of its forces. Its basis is def2-SVP on H to F, and def2-TZVP on heavier atoms without the main groups' f functions, with diffuse functions on N, chalcogens and halogens. Every structure, vibration and energy here is from DFT or beyond. ", "energies": "Final energies are single points by PySCF, in the def2-TZVPD basis with density fitting, in SMD's continuum of water at 25 °C, with SMD18's radii for Br and I and at least 2 Å for each metal. Elements past Kr have def2's scalar-relativistic core potentials, and there is no other relativity, no spin–orbit coupling and no counterpoise correction. The second continuum is C-PCM, with 1.2 times the van der Waals radii (1.32 Å for H, and at least 2.4 Å for metals) and no surface tensions. The values in a vacuum are on the same structures. There most ions with two or more negative charges don't bind their last electrons, which only the basis holds in. CCSD(T) is a composite estimate of its basis limit in a vacuum, with ωB97M-V's solvation energy added: Hartree–Fock in quadruple zeta, MP2's correlation extrapolated from triple and quadruple zeta (both by PySCF), and Psi4's DLPNO-CCSD(T) less its local MP2 in triple zeta, with its normal cut-offs, but for a tight one on pairs and looser ones on triples. The bases are jun-cc-pV(n+d)Z for H, B to F and Al to Cl, cc-pwCVnZ for the d block, and aug-cc-pwCVnZ less its highest diffuse shell for the heavier p block, with core potentials from Cu on. The d block's outer cores and the heavier p block's d shells are correlated, and other cores are frozen. On 14 small reactions of ours, the local approximation was 0.014 eV (0.6% of their mean size) from canonical CCSD(T) on average, and at most 0.04 eV (3%), and bound every complex a little too weakly.", "charges_and_bond_orders": "Charges, Wiberg's bond orders (both in intrinsic atomic orbitals) and frontier levels are ωB97M-V's in SMD. Atoms are numbered by their lines in that point's own structure, and angles are in degrees.", "free_energies": "A free energy adds to each method's energy the zero-point and thermal terms of a rigid rotor and harmonic oscillator, with Grimme's free-rotor entropy for soft modes, at 1 mol/L. Each state is the lowest arrangement that was found for it, with no symmetry number or entropy of conformers, so values are for one bond. Changes of conformer and of hydrogen bonds, the moves of protons away from an intermediate's centre or within the reactants' and products' complexes, and a metal's uptake of water are all taken to be fast.", "barriers_and_rates": "The barrier is the largest rise in free energy along the path, from the separate reactants, their complex, or any intermediate that is reached before that rise's top. B3LYP-D4, with estimated thermal terms, judges which minima off the path are so reached. But where such a minimum seemed deep enough to raise the barrier, and its way in lay within about 30 kJ/mol of that top, ωB97M-V at 25 °C settles it for all methods. Every method's barrier is along the path that is lowest by ωB97M-V, which needn't be its own lowest. Rates are Eyring's, with no tunnelling or recrossing. The continuum is that of pure water at 25 °C at every temperature, which is a rough stand-in for a hot or concentrated bath, and its own entropy is counted in the energy. Bringing molecules together costs a gas's entropy here, so a barrier from the separate reactants probably grows too fast with temperature, by roughly 15 kJ/mol in 100 K, and these rates give no reliable activation energy."}, "known_errors": "These calculations missed their check against measurements, in every method. On 31 measured rates of molecules in water, ωB97M-V's barriers are 13 kJ/mol (17%) off on average, which is over a hundredfold in rate. It orders 49 of 53 clearly different pairs of molecules' rates rightly, but its differences are about as far off as the measured ones are large. Against 19 etch rates of Si, Ge and their compounds, each taken as one site's barrier, it's 27 kJ/mol (30%) off, and orders only 16 of 21 clear pairs rightly, so it doesn't predict selectivities. Its 22 activation energies are 30 kJ/mol (51%) too low on average. No molecule tested an oxidation, fluoride's attack on Si, or any bond of Si or Ge but Si–O, and nothing tested HfO₂, ZrO₂, a low-k film or any III–V compound but AlN. For Si–O bonds, ωB97M-V's barriers are 13 kJ/mol (19%) too high on average for four methylsiloxanes with H₃O⁺ and OH⁻, but 30 (30%) too low against six etch rates of silica. H₃O⁺ has to stay beside the bond, and one of its own few waters attacks, so its barrier is probably higher than in a bath. Water's own path also runs in such a bath, so a barrier above water's doesn't mean that this etchant slows the step. In our own tests, three new searches in place of the one, with an earlier and less thorough way of following them up, moved 102 barriers by 4 kJ/mol (6%) on average, 13 of them by over 10, and by at most 26. Converging and vibrating the structures again in a triple-zeta basis on every atom moved 21 smaller cases' barriers by 1.2 kJ/mol (1.4%) on average, and by at most 4. The forces leave out the grid's response. Adding it, on a finer grid, moved 34 structures' free energies by 0.3 kJ/mol on average (0.4% of a typical barrier), and by at most 3.", "separate_reactants": {"about": "The zero of every level is the cluster alone at 1 mol/L, and the etchant together with its waters at 1 mol/L, each in the continuum.", "cluster": {"centre": "Si5", "centre's_charge": 2.1, "centre's_neighbours": [{"atoms": "Si5–O4", "group": "O(As), which leaves", "length_ang": 1.585, "bond_order": 0.85, "charge": -0.98, "hydrogen_bonds_accepted": 0}, {"atoms": "Si5–F6", "group": "F", "length_ang": 1.59, "bond_order": 0.65, "charge": -0.57, "hydrogen_bonds_accepted": 0, "angle_from_the_leaving_atom": 114}, {"atoms": "Si5–F7", "group": "F", "length_ang": 1.59, "bond_order": 0.65, "charge": -0.57, "hydrogen_bonds_accepted": 0, "angle_from_the_leaving_atom": 110}, {"atoms": "Si5–F8", "group": "F", "length_ang": 1.59, "bond_order": 0.65, "charge": -0.57, "hydrogen_bonds_accepted": 0, "angle_from_the_leaving_atom": 114}], "highest_filled_eV": -10.45, "lowest_empty_eV": 0.777}, "etchant_with_its_waters": {"molecules": "H₃O⁺ + 3 H₂O", "highest_filled_eV": -12.24, "imaginary_modes_counted_as_real_per_cm": ["30i"]}}, "mechanism": "associative: the centre takes a new group, and the bond breaks afterwards", "lowest_path_found": [{"point": "the reactants' complex", "molecules": "AsSiH₂O₃F₃ + H₃O⁺ + 3 H₂O", "energy_without_thermal_terms_by_ωB97M-V_kJ_per_mol": -33.1, "centre": "Si5", "centre's_charge": 2.11, "centre's_neighbours": [{"atoms": "Si5–O4", "group": "O(As), which leaves", "length_ang": 1.575, "bond_order": 0.86, "charge": -0.97, "hydrogen_bonds_accepted": 0}, {"atoms": "Si5–F6", "group": "F", "length_ang": 1.592, "bond_order": 0.64, "charge": -0.57, "hydrogen_bonds_accepted": 0, "angle_from_the_leaving_atom": 112}, {"atoms": "Si5–F7", "group": "F", "length_ang": 1.591, "bond_order": 0.65, "charge": -0.57, "hydrogen_bonds_accepted": 0, "angle_from_the_leaving_atom": 113}, {"atoms": "Si5–F8", "group": "F", "length_ang": 1.587, "bond_order": 0.66, "charge": -0.57, "hydrogen_bonds_accepted": 0, "angle_from_the_leaving_atom": 113}]}, {"point": "saddle 1", "what": "Between the two ends of its descents, Si5–O12 forms.", "unstable_mode_per_cm": "156i", "that_mode_mostly_changes": ["Si5–O12"], "free_energy_at_25_C_kJ_per_mol": {"ωB97M-V": 47.1, "PBE0-D3(BJ)": 45.8, "r²SCAN-D4": 41.4, "LC-ωPBE-D3(BJ)": 51.8, "ωB97M-V in C-PCM": 52.4}, "energy_without_thermal_terms_by_ωB97M-V_kJ_per_mol": -32.9, "centre": "Si5", "centre's_charge": 2.06, "centre's_neighbours": [{"atoms": "Si5–O4", "group": "O(As), which leaves", "length_ang": 1.604, "bond_order": 0.78, "charge": -0.96, "hydrogen_bonds_accepted": 0}, {"atoms": "Si5–F6", "group": "F", "length_ang": 1.628, "bond_order": 0.6, "charge": -0.6, "hydrogen_bonds_accepted": 0, "angle_from_the_leaving_atom": 103}, {"atoms": "Si5–F7", "group": "F", "length_ang": 1.601, "bond_order": 0.64, "charge": -0.58, "hydrogen_bonds_accepted": 0, "angle_from_the_leaving_atom": 120}, {"atoms": "Si5–F8", "group": "F", "length_ang": 1.597, "bond_order": 0.64, "charge": -0.57, "hydrogen_bonds_accepted": 0, "angle_from_the_leaving_atom": 118}, {"atoms": "Si5–O12", "group": "OH₂", "length_ang": 2.27, "bond_order": 0.22, "charge": -0.7, "hydrogen_bonds_accepted": 1, "angle_from_the_leaving_atom": 81}]}, {"point": "intermediate 1", "what": "an adduct", "molecules": "AsSiH₄O₄F₃ + H₃O⁺ + 2 H₂O", "free_energy_at_25_C_kJ_per_mol": {"ωB97M-V": 39.5, "r²SCAN-D4": 33.9, "LC-ωPBE-D3(BJ)": 40.5, "ωB97M-V in C-PCM": 47.8}, "energy_without_thermal_terms_by_ωB97M-V_kJ_per_mol": -42.3, "centre": "Si5", "centre's_charge": 2.03, "centre's_neighbours": [{"atoms": "Si5–O4", "group": "O(As), which leaves", "length_ang": 1.633, "bond_order": 0.72, "charge": -0.96, "hydrogen_bonds_accepted": 0}, {"atoms": "Si5–F6", "group": "F", "length_ang": 1.661, "bond_order": 0.56, "charge": -0.62, "hydrogen_bonds_accepted": 0, "angle_from_the_leaving_atom": 97}, {"atoms": "Si5–F7", "group": "F", "length_ang": 1.619, "bond_order": 0.61, "charge": -0.59, "hydrogen_bonds_accepted": 0, "angle_from_the_leaving_atom": 117}, {"atoms": "Si5–F8", "group": "F", "length_ang": 1.622, "bond_order": 0.61, "charge": -0.59, "hydrogen_bonds_accepted": 0, "angle_from_the_leaving_atom": 121}, {"atoms": "Si5–O12", "group": "OH₂", "length_ang": 1.913, "bond_order": 0.39, "charge": -0.7, "hydrogen_bonds_accepted": 0, "angle_from_the_leaving_atom": 89}]}, {"point": "saddle 2", "what": "Between the two ends of its descents, H17 moves from O11 to O9.", "unstable_mode_per_cm": "352i", "that_mode_mostly_changes": ["O11–H17", "O9–H17"], "free_energy_at_25_C_kJ_per_mol": {"ωB97M-V": 59.1, "PBE0-D3(BJ)": 51.7, "r²SCAN-D4": 45.3, "LC-ωPBE-D3(BJ)": 56.1, "ωB97M-V in C-PCM": 72.7}, "energy_without_thermal_terms_by_ωB97M-V_kJ_per_mol": -17.6, "centre": "Si5", "centre's_charge": 2.01, "centre's_neighbours": [{"atoms": "Si5–O4", "group": "O(As), which leaves", "length_ang": 1.646, "bond_order": 0.7, "charge": -0.96, "hydrogen_bonds_accepted": 0}, {"atoms": "Si5–F6", "group": "F", "length_ang": 1.627, "bond_order": 0.61, "charge": -0.6, "hydrogen_bonds_accepted": 0, "angle_from_the_leaving_atom": 119}, {"atoms": "Si5–F7", "group": "F", "length_ang": 1.631, "bond_order": 0.6, "charge": -0.6, "hydrogen_bonds_accepted": 0, "angle_from_the_leaving_atom": 124}, {"atoms": "Si5–F8", "group": "F", "length_ang": 1.676, "bond_order": 0.55, "charge": -0.63, "hydrogen_bonds_accepted": 0, "angle_from_the_leaving_atom": 95}, {"atoms": "Si5–O11", "group": "OH", "length_ang": 1.842, "bond_order": 0.46, "charge": -0.77, "hydrogen_bonds_accepted": 2, "angle_from_the_leaving_atom": 86}], "other_changing_bonds": [{"atoms": "O9–H17", "length_ang": 1.151, "bond_order": 0.47}, {"atoms": "O11–H17", "length_ang": 1.278, "bond_order": 0.36}]}, {"point": "intermediate 2", "what": "an adduct", "molecules": "AsSiH₃O₄F₃⁻ + 2 H₃O⁺ + H₂O", "free_energy_at_25_C_kJ_per_mol": {"ωB97M-V": 54.1, "PBE0-D3(BJ)": 50.6, "r²SCAN-D4": 44.7, "LC-ωPBE-D3(BJ)": 51.0, "ωB97M-V in C-PCM": 73.3}, "energy_without_thermal_terms_by_ωB97M-V_kJ_per_mol": -24.1, "centre": "Si5", "centre's_charge": 1.98, "centre's_neighbours": [{"atoms": "Si5–O4", "group": "O(As), which leaves", "length_ang": 1.671, "bond_order": 0.67, "charge": -0.95, "hydrogen_bonds_accepted": 0}, {"atoms": "Si5–F6", "group": "F", "length_ang": 1.639, "bond_order": 0.59, "charge": -0.6, "hydrogen_bonds_accepted": 0, "angle_from_the_leaving_atom": 117}, {"atoms": "Si5–F7", "group": "F", "length_ang": 1.714, "bond_order": 0.5, "charge": -0.64, "hydrogen_bonds_accepted": 0, "angle_from_the_leaving_atom": 92}, {"atoms": "Si5–F8", "group": "F", "length_ang": 1.727, "bond_order": 0.46, "charge": -0.61, "hydrogen_bonds_accepted": 1, "angle_from_the_leaving_atom": 88}, {"atoms": "Si5–O11", "group": "OH", "length_ang": 1.658, "bond_order": 0.73, "charge": -0.92, "hydrogen_bonds_accepted": 0, "angle_from_the_leaving_atom": 123}]}, {"point": "saddle 3", "what": "Between the two ends of its descents, H19 moves from O10 to O4.", "unstable_mode_per_cm": "394i", "that_mode_mostly_changes": ["O4–H19", "O10–H19"], "free_energy_at_25_C_kJ_per_mol": {"ωB97M-V": 48.9, "PBE0-D3(BJ)": 42.3, "LC-ωPBE-D3(BJ)": 43.8, "ωB97M-V in C-PCM": 65.0}, "energy_without_thermal_terms_by_ωB97M-V_kJ_per_mol": -23.7, "note": "By ωB97M-V, with the thermal terms, it lies under a neighbouring minimum, and so is no barrier from that side.", "centre": "Si5", "centre's_charge": 2.02, "centre's_neighbours": [{"atoms": "Si5–O4", "group": "O(As), which leaves", "length_ang": 1.785, "bond_order": 0.51, "charge": -0.86, "hydrogen_bonds_accepted": 1}, {"atoms": "Si5–F6", "group": "F", "length_ang": 1.682, "bond_order": 0.54, "charge": -0.64, "hydrogen_bonds_accepted": 0, "angle_from_the_leaving_atom": 178}, {"atoms": "Si5–F7", "group": "F", "length_ang": 1.633, "bond_order": 0.59, "charge": -0.59, "hydrogen_bonds_accepted": 0, "angle_from_the_leaving_atom": 90}, {"atoms": "Si5–F8", "group": "F", "length_ang": 1.63, "bond_order": 0.6, "charge": -0.6, "hydrogen_bonds_accepted": 0, "angle_from_the_leaving_atom": 88}, {"atoms": "Si5–O11", "group": "OH", "length_ang": 1.673, "bond_order": 0.67, "charge": -0.85, "hydrogen_bonds_accepted": 1, "angle_from_the_leaving_atom": 90}], "other_changing_bonds": [{"atoms": "O4–H19", "length_ang": 1.258, "bond_order": 0.37}, {"atoms": "O10–H19", "length_ang": 1.162, "bond_order": 0.46}]}, {"point": "intermediate 3", "what": "an adduct", "molecules": "AsSiH₄O₄F₃ + H₃O⁺ + 2 H₂O", "free_energy_at_25_C_kJ_per_mol": {"ωB97M-V": 44.0, "PBE0-D3(BJ)": 41.9, "r²SCAN-D4": 38.0, "LC-ωPBE-D3(BJ)": 43.5, "ωB97M-V in C-PCM": 55.1}, "energy_without_thermal_terms_by_ωB97M-V_kJ_per_mol": -32.6, "centre": "Si5", "centre's_charge": 2.03, "centre's_neighbours": [{"atoms": "Si5–O4", "group": "OH(As), which leaves", "length_ang": 1.818, "bond_order": 0.46, "charge": -0.79, "hydrogen_bonds_accepted": 0}, {"atoms": "Si5–F6", "group": "F", "length_ang": 1.67, "bond_order": 0.56, "charge": -0.63, "hydrogen_bonds_accepted": 0, "angle_from_the_leaving_atom": 178}, {"atoms": "Si5–F7", "group": "F", "length_ang": 1.63, "bond_order": 0.59, "charge": -0.59, "hydrogen_bonds_accepted": 0, "angle_from_the_leaving_atom": 87}, {"atoms": "Si5–F8", "group": "F", "length_ang": 1.624, "bond_order": 0.61, "charge": -0.59, "hydrogen_bonds_accepted": 0, "angle_from_the_leaving_atom": 89}, {"atoms": "Si5–O11", "group": "OH", "length_ang": 1.667, "bond_order": 0.68, "charge": -0.86, "hydrogen_bonds_accepted": 1, "angle_from_the_leaving_atom": 88}]}, {"point": "saddle 4", "what": "Between the two ends of its descents, Si5–O4 breaks.", "unstable_mode_per_cm": "154i", "that_mode_mostly_changes": ["O4–Si5"], "free_energy_at_25_C_kJ_per_mol": {"ωB97M-V": 52.8, "PBE0-D3(BJ)": 52.7, "r²SCAN-D4": 47.7, "LC-ωPBE-D3(BJ)": 56.6, "ωB97M-V in C-PCM": 72.7}, "energy_without_thermal_terms_by_ωB97M-V_kJ_per_mol": -24.3, "centre": "Si5", "centre's_charge": 2.04, "centre's_neighbours": [{"atoms": "Si5–O4", "group": "OH(As), which leaves", "length_ang": 2.185, "bond_order": 0.27, "charge": -0.78, "hydrogen_bonds_accepted": 0}, {"atoms": "Si5–F6", "group": "F", "length_ang": 1.631, "bond_order": 0.59, "charge": -0.61, "hydrogen_bonds_accepted": 0, "angle_from_the_leaving_atom": 175}, {"atoms": "Si5–F7", "group": "F", "length_ang": 1.601, "bond_order": 0.63, "charge": -0.58, "hydrogen_bonds_accepted": 0, "angle_from_the_leaving_atom": 82}, {"atoms": "Si5–F8", "group": "F", "length_ang": 1.606, "bond_order": 0.62, "charge": -0.58, "hydrogen_bonds_accepted": 0, "angle_from_the_leaving_atom": 80}, {"atoms": "Si5–O11", "group": "OH", "length_ang": 1.621, "bond_order": 0.78, "charge": -0.9, "hydrogen_bonds_accepted": 1, "angle_from_the_leaving_atom": 88}]}, {"point": "the products' complex", "molecules": "SiHOF₃ + AsH₃O₃ + H₃O⁺ + 2 H₂O", "energy_without_thermal_terms_by_ωB97M-V_kJ_per_mol": -29.9, "centre": "Si5", "centre's_charge": 2.13, "centre's_neighbours": [{"atoms": "Si5–O4", "group": "OH(As), which leaves", "length_ang": 3.184, "bond_order": 0.03, "charge": -0.79, "hydrogen_bonds_accepted": 1}, {"atoms": "Si5–F6", "group": "F", "length_ang": 1.586, "bond_order": 0.66, "charge": -0.57, "hydrogen_bonds_accepted": 0}, {"atoms": "Si5–F7", "group": "F", "length_ang": 1.589, "bond_order": 0.66, "charge": -0.57, "hydrogen_bonds_accepted": 0}, {"atoms": "Si5–F8", "group": "F", "length_ang": 1.586, "bond_order": 0.66, "charge": -0.57, "hydrogen_bonds_accepted": 0}, {"atoms": "Si5–O11", "group": "OH", "length_ang": 1.594, "bond_order": 0.82, "charge": -0.91, "hydrogen_bonds_accepted": 1}]}], "barrier": {"range_over_the_methods_kJ_per_mol": 25.6, "that_range_as_percent_of_ωB97M-V's_barrier": 43, "by_ωB97M-V_it_runs": "from the separate reactants to saddle 2", "its_parts_by_ωB97M-V_kJ_per_mol": {"energy_in_a_vacuum": 11.7, "the_continuum": -29.4, "zero_point_energy": 11.4, "thermal_enthalpy": -9.9, "minus_T_times_entropy": 75.2}, "the_same_rise_by_the_structures'_B3LYP-D4_kJ_per_mol": 43.5}, "rates": [{"celsius": 25, "barrier_by_ωB97M-V_kJ_per_mol": 59.1, "log10_of_the_rate_per_second_with_1_mol_per_L_of_etchant": {"ωB97M-V": 2.4, "PBE0-D3(BJ)": 3.6, "r²SCAN-D4": 4.4, "LC-ωPBE-D3(BJ)": 2.9, "ωB97M-V in C-PCM": 0.0}, "log10_of_the_dilute_rate_constant_from_the_separate_reactants_by_ωB97M-V_L_per_mol_s": 2.4}, {"celsius": 80, "barrier_by_ωB97M-V_kJ_per_mol": 72.2, "log10_of_the_rate_per_second_with_1_mol_per_L_of_etchant": {"ωB97M-V": 2.2, "PBE0-D3(BJ)": 3.3, "r²SCAN-D4": 4.0, "LC-ωPBE-D3(BJ)": 2.6, "ωB97M-V in C-PCM": 0.2}}, {"celsius": 160, "barrier_by_ωB97M-V_kJ_per_mol": 91.3, "log10_of_the_rate_per_second_with_1_mol_per_L_of_etchant": {"ωB97M-V": 1.9, "PBE0-D3(BJ)": 2.8, "r²SCAN-D4": 3.6, "LC-ωPBE-D3(BJ)": 2.3, "ωB97M-V in C-PCM": 0.3}}], "ways_into_side_wells": [{"from": "intermediate 1", "to": "an adduct", "point": "saddle 5", "what": "Between the two ends of its descents, Si5–O12 forms.", "unstable_mode_per_cm": "60i", "that_mode_mostly_changes": ["Si5–O12"], "free_energy_at_25_C_kJ_per_mol": {"ωB97M-V": 66.9, "PBE0-D3(BJ)": 68.5, "r²SCAN-D4": 60.0, "LC-ωPBE-D3(BJ)": 68.2, "ωB97M-V in C-PCM": 73.3}, "energy_without_thermal_terms_by_ωB97M-V_kJ_per_mol": -17.1, "centre": "Si5", "centre's_charge": 1.99, "centre's_neighbours": [{"atoms": "Si5–O4", "group": "O(As), which leaves", "length_ang": 1.655, "bond_order": 0.69, "charge": -0.96, "hydrogen_bonds_accepted": 0}, {"atoms": "Si5–F6", "group": "F", "length_ang": 1.657, "bond_order": 0.56, "charge": -0.62, "hydrogen_bonds_accepted": 0, "angle_from_the_leaving_atom": 96}, {"atoms": "Si5–F7", "group": "F", "length_ang": 1.627, "bond_order": 0.59, "charge": -0.61, "hydrogen_bonds_accepted": 0, "angle_from_the_leaving_atom": 104}, {"atoms": "Si5–F8", "group": "F", "length_ang": 1.647, "bond_order": 0.57, "charge": -0.61, "hydrogen_bonds_accepted": 0, "angle_from_the_leaving_atom": 154}, {"atoms": "Si5–O9", "group": "OH₂", "length_ang": 1.881, "bond_order": 0.41, "charge": -0.68, "hydrogen_bonds_accepted": 0, "angle_from_the_leaving_atom": 84}, {"atoms": "Si5–O12", "group": "OH₂", "length_ang": 2.573, "bond_order": 0.11, "charge": -0.68, "hydrogen_bonds_accepted": 1, "angle_from_the_leaving_atom": 79}]}, {"from": "an adduct", "to": "an adduct", "point": "saddle 6", "what": "Between the two ends of its descents, H17 moves from O10 to O4.", "unstable_mode_per_cm": "150i", "that_mode_mostly_changes": ["O4–H17"], "free_energy_at_25_C_kJ_per_mol": {"ωB97M-V": 69.6, "PBE0-D3(BJ)": 76.7, "r²SCAN-D4": 66.0, "LC-ωPBE-D3(BJ)": 70.8, "ωB97M-V in C-PCM": 78.4}, "energy_without_thermal_terms_by_ωB97M-V_kJ_per_mol": -12.9, "centre": "Si5", "centre's_charge": 1.95, "centre's_neighbours": [{"atoms": "Si5–O4", "group": "O(As), which leaves", "length_ang": 1.724, "bond_order": 0.59, "charge": -0.95, "hydrogen_bonds_accepted": 1}, {"atoms": "Si5–F6", "group": "F", "length_ang": 1.67, "bond_order": 0.54, "charge": -0.62, "hydrogen_bonds_accepted": 0, "angle_from_the_leaving_atom": 90}, {"atoms": "Si5–F7", "group": "F", "length_ang": 1.672, "bond_order": 0.54, "charge": -0.63, "hydrogen_bonds_accepted": 0, "angle_from_the_leaving_atom": 173}, {"atoms": "Si5–F8", "group": "F", "length_ang": 1.664, "bond_order": 0.55, "charge": -0.63, "hydrogen_bonds_accepted": 0, "angle_from_the_leaving_atom": 94}, {"atoms": "Si5–O9", "group": "OH₂", "length_ang": 1.891, "bond_order": 0.41, "charge": -0.7, "hydrogen_bonds_accepted": 0, "angle_from_the_leaving_atom": 88}, {"atoms": "Si5–O12", "group": "OH₂", "length_ang": 1.942, "bond_order": 0.37, "charge": -0.68, "hydrogen_bonds_accepted": 0, "angle_from_the_leaving_atom": 89}], "other_changing_bonds": [{"atoms": "O4–H17", "length_ang": 1.845, "bond_order": 0.07}]}], "net_reaction": {"about": "That bond's reaction with the neutral reagent, between separate molecules in the continuum with no explicit water, each at 1 mol/L but for water, which is pure. Against eight measured equilibria, ωB97M-V's net reactions are 28 kJ/mol (109%) too favourable for the four in which HF replaces a borate's OH, and 6 (47%) off on average for the rest.", "smiles": "O + O[As](O)O[Si](F)(F)F >> O[As](O)O + O[Si](F)(F)F", "free_energy_at_25_C_kJ_per_mol": {"ωB97M-V": -2.4, "PBE0-D3(BJ)": -5.0, "r²SCAN-D4": -6.4, "LC-ωPBE-D3(BJ)": -3.2, "CCSD(T)": -4.2, "ωB97M-V in C-PCM": -5.2}, "energy_without_thermal_terms_by_ωB97M-V_kJ_per_mol": 19.3}, "other_saddles_or_held_points": {"about": "These are the structures' own B3LYP-D4 energies, with no thermal terms, above the reactants' complex. None is on the paths above.", "list": [{"between": ["an adduct", "an adduct"], "is_a_saddle": true, "energy_kJ_per_mol": 14.4, "changing_bonds_ang": ["O–H 1.20", "O–H 1.21"]}, {"between": ["the products' complex", "an adduct"], "is_a_saddle": true, "energy_kJ_per_mol": 17.6, "changing_bonds_ang": ["O–Si 2.53"]}]}, "starts_in_the_search": 10675, "series": ["SiF₃ bound to a glass's dopant through O, in which what changes is the group that leaves", "SiF₃–OAs(OH)₂ with each etchant"], "structures_ang": {"the separate cluster": ["O -0.667 -0.196 -1.754", "As 0.953 0.480 -1.353", "O 1.578 -1.188 -1.124", "O 0.561 0.790 0.455", "Si -0.602 0.320 1.424", "F -2.008 0.992 1.106", "F -0.264 0.712 2.927", "F -0.859 -1.249 1.426", "H -1.231 0.500 -2.134", "H 2.539 -1.161 -0.973"], "the reactants' complex": ["O -1.970 -1.690 0.829", "As -0.412 -2.627 1.082", "O -0.102 -2.938 -0.628", "O 0.638 -1.092 1.169", "Si 1.570 -0.250 2.120", "F 1.053 1.244 2.302", "F 1.680 -0.850 3.589", "F 3.059 -0.138 1.583", "O 0.076 -0.681 -2.176", "O -0.641 2.332 0.126", "O -1.887 0.261 -0.844", "O 1.634 1.218 -1.132", "H -2.422 -1.548 1.680", "H -0.034 -2.127 -1.198", "H -0.457 2.313 1.080", "H 0.074 -0.719 -3.145", "H 0.765 -0.010 -1.905", "H -1.032 3.203 -0.051", "H -1.474 1.082 -0.414", "H -1.170 -0.101 -1.484", "H -1.975 -0.461 -0.128", "H 2.112 1.822 -1.720", "H 0.916 1.756 -0.734"], "saddle 1": ["O -2.071 -1.353 0.833", "As -0.518 -2.057 1.470", "O 0.033 -2.665 -0.156", "O 0.261 -0.423 1.292", "Si 1.584 0.333 1.795", "F 1.868 -0.356 3.241", "F 2.997 -0.006 1.123", "F 1.453 1.846 2.289", "O 0.461 -0.594 -1.864", "O -1.249 2.457 -0.183", "O -1.909 0.232 -1.220", "O 1.299 1.387 -0.195", "H -2.796 -2.000 0.900", "H 0.665 -3.396 -0.039", "H -1.371 3.233 -0.752", "H 0.745 -0.820 -2.762", "H 0.442 -1.434 -1.339", "H -0.279 2.283 -0.166", "H -1.722 1.172 -0.823", "H -1.021 -0.071 -1.615", "H -2.055 -0.389 -0.432", "H 1.125 0.710 -0.900", "H 2.060 1.910 -0.496"], "intermediate 1": ["O -1.105 0.254 2.337", "As -0.660 -1.479 1.964", "O -1.787 -1.729 0.533", "O 0.614 -0.962 0.821", "Si 2.102 -0.291 0.876", "F 2.705 -1.214 2.118", "F 3.208 -0.838 -0.172", "F 2.360 1.084 1.696", "O 0.520 -0.443 -2.635", "O -0.788 1.899 0.222", "O -1.706 0.048 -1.320", "O 1.581 0.880 -0.544", "H -1.656 0.308 3.137", "H -2.617 -2.157 0.807", "H -1.109 2.813 0.262", "H 0.602 -0.075 -3.531", "H 0.766 -1.380 -2.711", "H -0.979 1.473 1.096", "H -0.910 -0.188 -1.895", "H -1.799 -0.696 -0.620", "H -1.425 0.870 -0.784", "H 0.783 1.420 -0.285", "H 1.301 0.403 -1.372"], "saddle 2": ["O 1.463 -1.356 -1.517", "As -0.086 -0.776 -2.346", "O 0.273 1.012 -2.321", "O -0.897 -0.648 -0.764", "Si -1.593 -1.675 0.318", "F -3.013 -1.269 0.999", "F -0.862 -3.002 0.922", "F -2.360 -2.603 -0.847", "O -0.934 1.711 1.607", "O 1.096 2.098 -0.012", "O -0.717 -0.705 1.616", "O 1.795 -0.259 0.769", "H 2.159 -1.583 -2.159", "H 0.507 1.325 -3.213", "H -1.783 2.000 1.228", "H -0.205 2.005 0.976", "H -0.890 0.561 1.627", "H 1.651 2.891 -0.068", "H 0.837 1.839 -0.938", "H -0.826 -1.037 2.523", "H 0.929 -0.520 1.207", "H 1.668 0.726 0.536", "H 1.788 -0.734 -0.142"], "intermediate 2": ["O 0.830 -1.560 -1.446", "As -0.282 -0.308 -2.231", "O 0.869 1.127 -2.130", "O -0.973 0.156 -0.665", "Si -2.175 -0.600 0.216", "F -1.720 -1.868 1.149", "F -2.515 -1.685 -1.067", "F -1.806 0.452 1.534", "O 0.793 0.751 1.863", "O 1.650 2.256 -0.025", "O -3.740 -0.055 0.266", "O 1.759 -1.422 0.880", "H 1.326 -2.077 -2.104", "H 1.383 1.246 -2.948", "H 1.248 3.142 0.019", "H 1.045 0.980 2.773", "H -0.197 0.694 1.835", "H 1.299 1.707 0.769", "H 1.331 1.795 -0.908", "H -4.321 -0.468 -0.390", "H 1.375 -0.583 1.328", "H 1.378 -1.482 -0.096", "H 1.444 -2.199 1.377"], "saddle 3": ["O 3.001 1.055 -1.182", "As 1.921 -0.311 -1.617", "O 0.488 0.700 -2.206", "O 1.141 -0.505 0.028", "Si 0.753 -2.026 0.879", "F 0.420 -3.446 1.715", "F 2.067 -2.724 0.205", "F 0.902 -1.216 2.286", "O -2.143 1.651 0.759", "O 0.501 1.611 1.010", "O -0.723 -2.077 0.092", "O -1.720 -0.091 -1.172", "H 2.541 1.758 -0.688", "H 0.503 0.766 -3.178", "H 0.790 1.667 1.937", "H -2.552 2.500 0.521", "H -2.662 1.308 1.506", "H -0.498 1.681 1.002", "H 0.808 0.584 0.563", "H -1.967 0.587 -0.469", "H -1.302 -2.822 0.322", "H -1.384 -0.917 -0.667", "H -0.884 0.267 -1.646"], "intermediate 3": ["O 1.563 1.813 -1.170", "As 1.909 0.098 -1.519", "O 0.349 -0.014 -2.451", "O 1.194 -0.525 0.137", "Si 0.886 -2.221 0.714", "F 0.648 -3.800 1.205", "F 1.739 -2.720 -0.582", "F 1.683 -1.863 2.083", "O -1.873 2.154 0.396", "O 0.324 1.205 1.783", "O -0.747 -1.901 0.624", "O -1.742 -0.084 -0.920", "H 2.324 2.229 -0.728", "H 0.362 -0.795 -3.033", "H -0.444 1.656 1.363", "H -1.748 2.947 -0.152", "H -2.699 2.303 0.886", "H 0.974 1.903 1.959", "H 0.859 0.225 0.771", "H -1.827 0.799 -0.424", "H -1.338 -2.624 0.889", "H -1.424 -0.788 -0.256", "H -0.972 0.003 -1.578"], "saddle 4": ["O 1.176 -1.465 0.765", "As 0.310 -0.900 2.305", "O 1.716 0.056 2.875", "O -0.424 0.491 1.347", "Si 0.452 2.078 0.127", "F 0.977 3.334 -0.771", "F 0.693 2.753 1.559", "F -1.070 2.125 -0.385", "O -2.536 -0.592 -0.020", "O -0.535 -1.814 -1.194", "O 1.481 0.968 -0.454", "O 0.579 -0.271 -2.881", "H 1.831 -2.162 0.946", "H 1.734 0.061 3.848", "H -3.153 -1.172 0.456", "H -0.029 0.294 -3.386", "H -3.091 0.002 -0.552", "H -0.147 -1.196 -1.932", "H 0.138 -1.790 -0.441", "H -1.267 0.176 0.925", "H 1.499 0.064 -0.062", "H -1.365 -1.371 -0.823", "H 1.032 0.329 -2.253"], "the products' complex": ["O 0.297 -1.297 2.148", "As 1.886 -0.801 1.418", "O 1.442 -1.504 -0.221", "O 1.274 0.853 0.970", "Si 1.044 1.526 -2.133", "F 0.341 2.709 -1.344", "F 0.918 1.929 -3.665", "F 2.590 1.563 -1.783", "O -1.374 1.493 1.156", "O -1.701 -2.299 0.588", "O 0.368 0.101 -1.903", "O -2.053 -0.132 -0.654", "H 0.458 -1.791 2.971", "H 2.210 -1.965 -0.601", "H -0.396 1.339 1.154", "H -1.495 2.423 0.909", "H 1.921 1.523 1.250", "H -2.454 -2.542 1.151", "H -0.979 -2.018 1.207", "H 0.796 -0.557 -1.248", "H -1.284 -0.079 -1.278", "H -1.967 -1.056 -0.171", "H -1.842 0.581 0.080"], "saddle 5": ["O 1.183 1.894 1.360", "As 0.111 2.542 0.030", "O 1.181 1.850 -1.299", "O -0.956 1.128 0.175", "Si -1.985 0.151 -0.678", "F -1.972 1.070 -2.057", "F -3.463 0.551 -0.128", "F -2.358 -1.200 -1.542", "O -1.667 -1.071 0.716", "O 0.572 -0.636 2.064", "O 1.590 -1.913 0.113", "O 0.296 -0.619 -1.587", "H 1.479 2.616 1.942", "H 0.728 0.278 -1.645", "H -1.744 -2.021 0.524", "H -0.870 -0.913 1.308", "H 0.712 -0.870 2.995", "H 1.291 -1.446 0.980", "H 0.812 0.323 1.947", "H 2.547 -1.767 0.001", "H 1.081 -1.407 -0.663", "H 1.169 2.444 -2.069", "H 0.261 -0.984 -2.486"], "saddle 6": ["O -2.288 1.885 -1.433", "As -0.485 1.801 -0.944", "O -0.894 1.759 0.847", "O -0.447 0.030 -1.051", "Si 0.530 -1.236 -0.408", "F -0.775 -2.277 -0.461", "F 1.487 -2.351 0.389", "F 1.155 -1.654 -1.893", "O 0.068 -0.639 1.326", "O -3.045 -0.465 -1.353", "O 2.525 -0.167 2.366", "O 2.000 0.021 -0.232", "H -2.389 2.385 -2.262", "H -0.533 2.540 1.302", "H -0.349 0.273 1.328", "H 0.835 -0.597 1.951", "H -2.106 -0.766 -1.198", "H -2.883 0.583 -1.467", "H -3.342 -0.843 -2.202", "H 3.132 -0.844 2.706", "H 2.675 0.622 2.910", "H 2.424 0.030 0.671", "H 2.705 -0.089 -0.893"]}, "run_times": ["search by a learned potential (OrbMol-v2) plus a model of solvation, 3 runs (13 to 23 atoms): 116 to 1,683 s each on 16 vCPUs (AMD EPYC, Intel Xeon).", "convergence of saddles, with the descents to their ends, by B3LYP-D4 in C-PCM water, in PySCF, 8 runs (23 atoms): 415 to 722 s each on 8 vCPUs (AMD EPYC, Intel Xeon).", "relaxation of the lowest candidates by B3LYP-D4 in C-PCM water, in PySCF, 7 runs (23 atoms): 91 to 604 s each on 8 vCPUs (AMD EPYC).", "vibrations by B3LYP-D4 in C-PCM water, in PySCF, 11 runs (23 atoms): 645 to 1,133 s each on 16 vCPUs (AMD EPYC, Intel Xeon).", "def2-TZVPD single points in PySCF, in four functionals in SMD water, and in ωB97M-V also in C-PCM and a vacuum, 18 runs (3 to 23 atoms): 18 to 1,351 s each on 4 vCPUs (AMD EPYC, Intel Xeon).", "search by a learned potential (OrbMol-v2) plus a model of solvation, 4 runs (3 to 10 atoms): 10 to 242 s each on 4 vCPUs (AMD EPYC).", "relaxation of the lowest candidates by B3LYP-D4 in C-PCM water, in PySCF, 5 runs (3 to 13 atoms): 16 to 187 s each on 4 vCPUs (AMD EPYC).", "vibrations by B3LYP-D4 in C-PCM water, in PySCF, 5 runs (3 to 13 atoms): 7 to 276 s each on 4 vCPUs (AMD EPYC, Intel Xeon)."]}